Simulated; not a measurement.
{"formula": "YNi2Al5", "space_group": "Immm", "property": "Bader charges", "method": {"name": "r²SCAN, with Bader's analysis of the density", "program": "our DFT code", "known_error": "In our tests on over 100 crystals, our DFT code's and VASP's mean charges of an element differed by 0.01 e in the median, and by about 0.3 e at most, in perchlorates, where our DFT code's match a calculation with all the electrons."}, "notes": ["Sites are numbered by element in the order of the structure's list, and are given only where an element's atoms differ by 0.05 e or more.", "A Bader charge is not an oxidation state: in a salt it's usually smaller, and in an alloy it also counts how the atoms share the space.", "Our own script averages the atoms' charges, and gives any maximum of the density on a bond between two like atoms of a non-metal or metalloid to those atoms.", "Electrons between the atoms, as in an electride, count as an atom's unless the density has a maximum there."], "values": {"mean_charges_e": {"Y": 1.7, "Ni": -3.83, "Al": 1.19}, "charges_of_unlike_sites_e": {"Al1": 1.3, "Al2": 1.16}, "mean_basin_volumes_Å3": {"Y": 16.4, "Ni": 29.4, "Al": 10.8}}, "structure": {"cell": {"a": 3.898, "b": 7.054, "c": 9.39}, "sites": [["Y", "2a", 0, 0, 0], ["Ni", "4j", 0.5, 0, 0.2562], ["Al", "2d", 0.5, 0, 0.5], ["Al", "8l", 0, 0.1892, 0.3418]], "relaxed_in": "r²SCAN", "starting_structure": "a calculated one, made by putting other elements into a structure from the Materials Project or the Crystallography Open Database and relaxing it with the learned potential PET-OMat"}, "ground_state": {"method": "r²SCAN", "program": "our DFT code", "energy_above_hull_meV_per_atom": 10, "magnetic_order": "none"}, "run_times": {"this_property": ["Our DFT code, r²SCAN single point with Bader charges (8 atoms, 720 k-points): 31 s on 4 vCPUs (AMD EPYC)."]}}